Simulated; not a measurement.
{"material": "amorphous Sb₂₃Si₁₅Se₅₄S₈", "family": "infrared chalcogenide glasses", "design": {"base": "Se", "second": "Sb", "second_percent": 23, "third": "Si", "third_percent": 15, "fourth": "S", "fourth_percent": 8}, "nominal_atomic_percent": {"S": 8.0, "Sb": 23.0, "Se": 54.0, "Si": 15.0}, "method": "One cell of this glass, which learned potentials quenched from the melt and DFT then relaxed. One cell's values scatter about the glass's. The melts were cooled under a load, which was chosen to bring six trial glasses near their measured densities. So fast a quench leaves more disorder than a real glass has, and the composition may really crystallise or unmix. VASP then calculated the cells in r²SCAN+rVV10 at one k-point, without spin. A cell counts as relaxed if no force is over 0.15 eV/Å. A learned potential proposes how the ions follow a strain or a field, and directions in which it slides are pinned. That can leave one cell's modulus a fifth too high. The moduli are Voigt's averages, an upper bound. Neighbours are counted within 0.4 Å of the sum of their covalent radii but not across four-membered rings, and their means are over the atoms. The mean bond length averages each kind of bond's median. The formation energy is from the elements' crystals and molecules, whose runs had their own cutoff and k-meshes, with no correction. The electrons' responses are plain r²SCAN's. The spectrum is of independent electrons on a finer mesh, with the empty bands raised by HSE06's shift. Tauc's line is fitted where α is 100,000 to 400,000 per cm. The index is at 1550 nm, from that spectrum alone. The index leaves out the defects' absorption, below the Tauc gap or under 0.25 eV in r²SCAN. A nearly gapless cell's index can be a fifth from the others'.", "check_against_measurements": {"summary": "Against measurements on chalcogenide films and glasses, this method's mean error, and its root-mean-square error in a change, were: density 3% low and 4% (32 cases, and 1 with no value); Young's modulus 14% low and 20% (32 cases); index 7% high and 11% (18 cases); dielectric constant κ 4% high and 24% (8 cases, and 2 with no value); Tauc gap 22% low and 29% (27 cases). Over amorphous materials of all sorts, they were 1% high and 2% for 50 bond lengths, and 1% high and 13% for 53 coordination numbers. Between like materials the Tauc gap did no better than predicting no change. There were too few cases to judge dielectric constant κ. No formation energy or thermal conductivity was compared.", "properties": {"density": {"bar": "met", "least_change_taken_as_resolved": "10%"}, "Young's modulus": {"bar": "missed, with an error in a change of 20%, against a bar of 13% and 44% for predicting no change", "least_change_taken_as_resolved": "22%"}, "refractive index": {"bar": "missed, with an error in a change of 11%, against a bar of 3.5% and 22% for predicting no change", "least_change_taken_as_resolved": "13%"}, "mean bond length": {"bar": "missed, with an error in a change of 2.7% among films, against a bar of 2% and 22% for predicting no change", "least_change_taken_as_resolved": "4%"}, "mean coordination number": {"bar": "missed, with an error in a change of 13% (15% among films), against a bar of 10% and 69% for predicting no change", "least_change_taken_as_resolved": "17%"}}, "failed": {"Tauc gap, between like materials": "an error in a change of 29%, against a bar of 9% and 24% for predicting no change"}}, "atoms_in_the_cell": {"S": 8, "Sb": 24, "Se": 55, "Si": 15}, "density_g_per_cm3": 4.295, "youngs_modulus_gpa": 18.359, "mean_coordination": 2.569, "mean_bond_length_angstrom": 2.461, "formation_energy_ev_per_atom": -0.313, "bulk_modulus_gpa": 14.255, "shear_modulus_gpa": 7.142, "failures": [], "structure_from_the_learned_potential": {"cubic_cell_side_angstrom": 14.521, "positions_angstrom": {"S": [[3.291, 2.324, 0.709], [2.297, 5.029, 13.853], [0.416, 10.374, 13.38], [11.776, 4.573, 2.238], [8.093, 8.168, 6.531], [10.33, 3.94, 10.958], [10.095, 7.988, 0.197], [14.094, 6.991, 0.508]], "Sb": [[2.153, 7.532, 5.162], [7.155, 8.122, 1.758], [9.621, 11.226, 7.483], [5.482, 5.715, 3.97], [4.281, 4.631, 12.228], [10.423, 0.394, 1.084], [10.961, 5.908, 13.694], [14.299, 0.685, 7.44], [1.359, 7.594, 13.415], [5.601, 10.577, 6.3], [11.302, 8.273, 2.322], [7.262, 0.571, 3.488], [11.705, 10.227, 12.71], [11.644, 13.313, 9.691], [9.612, 11.341, 1.527], [8.628, 2.891, 12.374], [10.709, 2.646, 8.979], [2.547, 12.466, 5.253], [14.044, 7.03, 11.07], [0.484, 9.237, 8.049], [4.58, 9.499, 13.441], [6.767, 13.281, 8.787], [12.281, 12.71, 5.325], [13.188, 3.142, 0.748]], "Se": [[10.564, 2.921, 5.353], [2.726, 5.851, 10.53], [2.298, 0.328, 3.358], [12.11, 4.743, 8.444], [5.258, 7.377, 8.729], [5.323, 5.206, 1.389], [12.024, 13.043, 12.712], [5.692, 10.328, 11.164], [1.212, 13.051, 11.538], [8.389, 7.749, 10.202], [11.405, 2.196, 13.715], [5.494, 8.292, 3.751], [8.784, 2.149, 2.055], [8.473, 13.851, 14.028], [4.522, 12.294, 7.942], [14.051, 12.613, 7.297], [5.692, 14.294, 1.538], [3.07, 12.438, 0.412], [14.383, 7.798, 3.976], [13.868, 4.446, 11.765], [5.403, 0.239, 10.58], [11.482, 7.431, 11.576], [12.945, 1.089, 9.764], [7.736, 12.053, 5.944], [0.857, 3.522, 8.446], [8.075, 4.958, 7.484], [8.475, 5.186, 13.572], [5.651, 7.116, 12.672], [13.067, 10.289, 10.39], [5.19, 2.343, 4.04], [2.104, 9.702, 10.081], [2.105, 0.083, 8.362], [10.502, 13.746, 7.081], [4.423, 3.097, 8.054], [8.977, 9.341, 3.296], [0.807, 11.612, 3.452], [12.155, 10.661, 1.833], [9.428, 14.411, 10.588], [6.45, 10.323, 0.509], [9.638, 13.159, 3.288], [2.681, 8.372, 1.586], [9.341, 10.849, 11.805], [4.763, 11.79, 4.131], [1.663, 4.903, 2.803], [8.118, 5.506, 3.745], [11.083, 6.649, 5.537], [6.77, 3.771, 10.522], [2.461, 9.891, 6.376], [12.96, 1.357, 2.787], [13.834, 4.126, 5.208], [14.35, 13.691, 0.553], [11.454, 10.319, 5.815], [2.508, 2.296, 11.346], [7.361, 1.073, 7.679], [1.132, 6.808, 7.474]], "Si": [[12.253, 3.231, 3.818], [1.235, 4.109, 10.638], [11.864, 4.602, 6.223], [1.142, 12.413, 13.723], [6.195, 8.185, 10.663], [0.991, 7.092, 2.122], [6.027, 1.98, 9.287], [0.561, 10.859, 11.262], [9.771, 13.026, 12.4], [1.536, 13.162, 1.996], [2.624, 2.184, 8.999], [7.475, 7.033, 8.248], [4.212, 1.267, 2.358], [8.831, 6.284, 5.76], [3.196, 4.423, 1.199]]}}, "structure_relaxed_by_dft": {"cubic_cell_side_angstrom": 14.536, "positions_angstrom": {"S": [[3.323, 2.33, 0.764], [2.299, 5.134, 13.888], [0.574, 10.534, 13.53], [11.693, 4.455, 1.957], [7.771, 7.959, 6.467], [10.372, 3.908, 10.9], [10.38, 7.714, 0.373], [14.031, 7.218, 0.616]], "Sb": [[2.424, 7.881, 5.414], [7.044, 8.294, 1.631], [9.703, 10.593, 7.99], [5.459, 5.725, 3.866], [4.013, 4.493, 12.168], [10.315, 0.241, 1.045], [11.045, 5.819, 13.46], [14.013, 0.664, 7.514], [3.037, 8.368, 13.191], [5.569, 10.657, 6.609], [12.094, 7.833, 2.178], [7.329, 0.566, 3.541], [11.707, 10.172, 12.972], [11.275, 12.905, 8.983], [9.809, 11.053, 1.565], [8.628, 2.868, 12.245], [10.956, 2.503, 8.987], [2.687, 12.447, 5.333], [14.045, 7.298, 11.337], [14.438, 8.576, 8.67], [4.76, 10.737, 13.103], [6.707, 13.232, 9.193], [12.129, 12.693, 5.298], [13.214, 2.923, 0.649]], "Se": [[10.519, 3.047, 5.218], [2.593, 5.867, 10.474], [2.364, 0.486, 3.508], [12.119, 4.774, 8.342], [5.141, 6.982, 8.71], [5.413, 5.178, 1.303], [11.902, 12.853, 13.292], [5.822, 10.042, 10.805], [1.232, 13.188, 11.587], [8.26, 7.297, 10.194], [11.507, 1.959, 13.623], [5.387, 8.299, 3.658], [8.756, 2.106, 2.012], [8.393, 13.885, 13.931], [4.456, 12.439, 8.14], [13.95, 12.574, 7.276], [5.702, 14.292, 1.644], [3.117, 12.819, 0.433], [0.362, 8.225, 3.839], [13.719, 4.675, 11.452], [5.164, 0.338, 10.826], [11.416, 7.487, 11.39], [12.995, 1.114, 9.905], [7.9, 12.026, 6.756], [0.854, 3.539, 8.194], [8.067, 4.74, 7.319], [8.552, 5.169, 13.504], [5.386, 6.92, 12.696], [12.974, 10.56, 10.63], [5.346, 2.377, 4.085], [1.862, 9.802, 10.045], [1.922, 0.051, 8.253], [10.693, 14.261, 6.814], [4.377, 3.049, 8.164], [8.738, 9.41, 3.249], [1.024, 11.694, 3.425], [12.343, 10.439, 2.029], [9.474, 14.189, 10.565], [6.39, 10.605, 0.568], [9.619, 13.015, 3.232], [2.935, 8.519, 1.222], [9.364, 10.702, 11.97], [5.051, 11.89, 4.368], [1.867, 5.153, 2.774], [8.071, 5.532, 3.589], [10.928, 6.755, 5.529], [6.782, 3.768, 10.51], [2.368, 10.128, 6.641], [12.952, 1.372, 2.841], [13.736, 4.416, 4.977], [14.385, 13.834, 0.661], [11.229, 10.333, 5.906], [2.14, 2.313, 11.252], [7.32, 0.919, 7.947], [1.311, 6.751, 7.458]], "Si": [[12.199, 3.324, 3.68], [1.07, 4.164, 10.385], [11.795, 4.715, 6.129], [1.171, 12.61, 13.786], [6.078, 7.807, 10.645], [1.159, 7.237, 1.944], [5.937, 1.92, 9.453], [0.521, 11.01, 11.414], [9.807, 12.918, 12.448], [1.604, 13.396, 2.086], [2.488, 2.113, 8.925], [7.346, 6.739, 8.176], [4.263, 1.315, 2.432], [8.711, 6.207, 5.662], [3.269, 4.443, 1.108]]}}, "run_times": ["melt and quench on a learned NEP in LAMMPS, and an anneal on PET-MAD-S 1.6, 6 runs (98 to 102 atoms): 1,489 to 1,732 s each on 4 vCPUs (AMD EPYC).", "r²SCAN+rVV10 relaxation in VASP, 6 runs (98 to 102 atoms): 1,494 to 3,577 s each on 16 vCPUs (AMD EPYC).", "r²SCAN response to a field in VASP, 4 runs (98 to 102 atoms): 1,871 to 2,769 s each on 16 vCPUs (AMD EPYC).", "r²SCAN+rVV10 force constants in VASP, 4 runs (98 to 102 atoms): 557 to 1,052 s each on 16 vCPUs (AMD EPYC).", "r²SCAN+rVV10 elastic constants in VASP, 6 runs (98 to 102 atoms): 995 to 1,427 s each on 16 vCPUs (AMD EPYC).", "HSE06 levels in VASP, 4 runs (98 to 102 atoms): 200 to 344 s each on 16 vCPUs (AMD EPYC, Intel Xeon).", "r²SCAN optical spectrum in VASP, 4 runs (98 to 102 atoms): 370 to 1,138 s each on 16 vCPUs (AMD EPYC, Intel Xeon)."]}